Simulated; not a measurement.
{"formula": "BaCuBSe3", "space_group": "C2/m", "property": "point defect", "of": {"defect": "B vacancy"}, "method": {"name": "r²SCAN+rVV10 supercell at one k-point, searched from several starting structures in PBEsol, corrected for its size, and set against HSE06's band edges", "program": "VASP 6.6.1, with our DFT code for the band edges and the permittivity, and pydefect 0.10.1 for the correction"}, "notes": ["Charges from +3 to −3 were calculated, in a supercell of 48 atoms whose images lie 10.6 Å apart. There, at one mean-value k-point, away from Γ, VASP relaxed 33 defect structures with PBEsol, and then, with r²SCAN+rVV10, the best at each charge that the defect held. A relaxation stops, often at its first step in the second functional, once it is predicted to gain under 4 meV more in the first or 8 meV in the second, and that gain is counted. One that runs out of steps may have up to 50 meV left. The size correction (after Kumagai and Oba) uses a static permittivity of 8.8 to 18.3 by axis.", "Only the nearest neighbours are listed, so longer bonds may be left out.", "The remaining notes are on the crystal's structure and ground state.", "r²SCAN+rVV10 puts Cu's and Ag's filled d levels too high, so such a compound's gap is typically 0.6 to 1.1 eV too narrow, and can close."], "structure": {"cell": {"a": 11.846, "b": 6.871, "c": 8.012, "beta": 116.93}, "sites": [["Ba", "4i", 0.2052, 0, 0.7241], ["Cu", "4g", 0, 0.1913, 0], ["B", "4i", 0.4546, 0, 0.2543], ["Se", "4i", 0.2742, 0, 0.1712], ["Se", "8j", 0.053, 0.255, 0.3061]], "relaxed_in": "r²SCAN+rVV10", "starting_structure": "a calculated one from the Alexandria database"}, "values": {"stable_charges": null, "transition_levels": null, "formation_energy_with_fermi_level_at_valence_band_top_eV": null, "formation_energy_with_fermi_level_in_mid_gap_eV": null}, "ground_state": {"method": "r²SCAN+rVV10", "program": "our DFT code", "energy_above_hull_meV_per_atom": 83, "magnetic_order": "none"}, "notes_on_the_results": {"notes": ["The band edges are HSE06's, by our DFT code, 1.6 eV apart. Aligned by the mean electrostatic potential, HSE06's valence-band top lies 0.45 eV below r²SCAN+rVV10's, and its conduction-band bottom 0.20 eV above r²SCAN+rVV10's, whose gap is 0.95 eV with the supercell's settings. Unless it is said below, a deep level stays put while those edges move, so its depth changes by that edge's shift.", "The defect's levels aren't settled, since at a charge of +3, +2, 0, −1 and −3 the whole cell rearranged. Started from the same rearrangement, the perfect supercell falls by 0.28 eV in PBEsol, so at the search's rough settings the crystal itself isn't stable.", "The study goes on without counting those runs of the defect, so none of the numbers below is settled. That leaves no calculated state at a charge of +3, +2 and −3, though one there may be stable. It may lie far lower, so any formation energy below may be far too high, and any charge beyond those that were calculated is a guess. Started from the distortion around one of the defect's states, the perfect supercell falls by 0.17 eV in PBEsol, and each state's energy may hold a gain of that kind. As the Fermi level rises through the gap, the defect's charge goes from +1 to −1, then −2. (+1/−1) lies 0.71 eV above the valence-band top and 0.89 eV below the conduction-band bottom. It takes more than one electron at once (negative U), and there the charge 0 lies 0.47 eV higher. (−1/−2) lies 1.41 eV above the valence-band top and 0.20 eV below the conduction-band bottom.", "At a charge of −2, with one unpaired electron and 73% of the atoms' spin on two Se, its 3 nearest Se (at first 1.93 to 1.98 Å away) move by up to 0.3 Å outwards and 0.1 Å inwards. At a charge of −1, its 3 nearest Se (at first 1.93 to 1.98 Å away) move by up to 0.3 Å outwards and 0.3 Å inwards, and two Se have formed a bond of 2.45 Å. At a charge of +1, one Se atom nearby moves 1.6 Å towards the site, and then has 1 Cu at 2.35 Å and 2 Se at 2.44 to 2.50 Å.", "Formation energy, not settled: 0.91 eV with the Fermi level in mid-gap (0.28 eV at the valence-band top and −0.09 eV at the conduction-band bottom), under the conditions of growth that favour the defect most, with a chemical potential, counted from the element at 0 K, of −0.14 eV for B, in equilibrium with solid B₇Se₃ from our own calculations, solid Cu₃Se₂ from the Materials Project and solid Cu₃BSe₄ from Alexandria. Where the energy is below zero, the defect would form until it had moved the Fermi level. These energies put the crystal 83 meV per atom above its competing phases of other formulas, so it is taken as level with them, which narrows the chemical potentials' range or fixes them.", "At a charge of 0 the defect can capture a hole from the valence-band top, which frees 1.19 eV. Its luminescence isn't settled, since with the atoms held the charge of +1 didn't stay on the defect, so these numbers are only for information. The atoms then move, by 21.1 amu^½ Å in mass-weighted distance, and give 0.59 eV to phonons, so the emission peaks at 0.60 eV. By the forces that set off that motion, the phonons' mean energy is 8 meV, and so the Huang–Rhys factor is 69. That makes the band 0.17 eV wide at half its height in the cold, and 0.41 eV at 300 K. The two states' parabolas cross 0.15 eV up, which is the classical barrier to capture without light. Any error in HSE06's gap passes into these energies. This capture is at the level (+1/0), 1.19 eV above the valence-band top and 0.42 eV below the conduction-band bottom. That isn't among the levels above, since the state at a charge of 0 misses being stable by 0.47 eV where it comes nearest. In that state, with one unpaired electron and 60% of the atoms' spin on one Se and two Cu, its 3 nearest Se (at first 1.93 to 1.98 Å away) move by up to 0.4 Å outwards and 0.4 Å inwards, and two Se have formed a bond of 2.45 Å.", "At a charge of +3, +2, +1, 0, −1 and −3 at least one starting structure didn't settle, or rearranged the whole cell, and is left out. At a charge of −1 or above, the vacancy's holes can bond the anions around it in many ways. So further starting structures brought those anions together, or moved one towards the empty site. The most promising new structures, if any, were also relaxed in r²SCAN+rVV10, and count where it finds them clearly lower. A still lower one isn't ruled out. That near the conduction-band bottom, and at so high a charge, (−1/−2) may not lie in the gap at all, given the error of the correction for the cell's size.", "These further numbers aren't settled. States at a charge of +2, 0, −1 and −3 aren't counted, since the whole cell rearranged. If they are counted, then by r²SCAN+rVV10's own states, at +2, +1, 0, −1, −2 and −3, (−1/−3) lies 0.34 eV below the conduction-band bottom, the uncounted state at a charge of +2 misses being stable by 0.38 eV, the uncounted state at a charge of 0 misses being stable by 0.40 eV and the uncounted state at a charge of −1 misses being stable by 0.13 eV. A carrier in a wide orbital is counted from its band edge there, and moves with it from r²SCAN to HSE06. The energy of so spread a hole depends on the cell. At its one k-point, the perfect crystal's highest filled level lies 0.41 eV below the valence-band top. A rearranged cell's energy may include the 0.28 eV that the perfect supercell gains too."], "on_the_method": {"known_error": "This sort of defect wasn't checked systematically, but donors' levels deeper than 0.1 eV were 0.4 eV from measured ones on average, and anion vacancies' 0.6 eV; formation energies were 0.5 eV off for Schottky and Frenkel pairs, nearly all in halides, and a like calculation of neutral oxygen vacancies was 0.8 eV off."}}, "run_times": {"this_property": ["Our DFT code, r²SCAN single point, 2 runs (12 atoms): 11 s (36 k-points) and 36 s (144 k-points) on 4 vCPUs.", "Our DFT code, r²SCAN single point with band energies, 2 runs (12 atoms, 80 k-points): 9 s (bands at 43 k-points) and 18 s (bands at 131 k-points) on 16 vCPUs (AMD EPYC).", "Our DFT code, r²SCAN single point with band energies, 2 runs (12 atoms): 23 s (80 k-points, bands at 11 k-points) and 23 s (60 k-points, bands at 4 k-points) on 4 vCPUs (Intel Xeon).", "Our DFT code, HSE06 single point with band energies (12 atoms, 60 k-points, bands at 3 k-points): 3.1 min on 16 vCPUs (AMD EPYC).", "Our DFT code, r²SCAN DFPT Γ-point phonons, permittivity and Born charges with their ground state (12 atoms, 80 k-points, 336-point k-mesh for the density and further k-points of its own for the field's response): 3.6 min on 16 vCPUs (Intel Xeon).", "pydefect, finite-size charge corrections, 38 runs: 2 to 3 s each on 4 vCPUs, summing to 92 s.", "Its runs, timed or not, include those on the perfect crystal, and any on an element, but not those behind its hull of competing phases."]}}